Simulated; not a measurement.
{"formula": "C12H8N6O2S", "space_group": "C2/c", "property": "refractive index and optical absorption", "method": {"name": "r²SCAN+rVV10 by independent particles, moved to HSE06's gap, without excitons, local fields, phonons or spin–orbit coupling", "program": "dft", "known_error": "In our tests on three crystals of molecules or rare-gas atoms the refractive index was 6 to 9% too high, partly because their relaxed cells are denser than the measured ones."}, "notes": ["Local fields, which are strong in a molecule or a molecular ion, would lower the index most along its bonds, and can halve the birefringence, though they hardly changed a carbonate's.", "The onsets rest on HSE06's gap, which is too narrow in such crystals, and leave out excitons, which lower a real edge and so take back much of that error, or reverse it. In our two tests, that gap lay 0.3 and 0.4 eV above the measured edge of absorption.", "Coordinates of k are in the reciprocal axes of the conventional cell.", "The remaining notes are on the crystal's structure and ground state.", "In a crystal of molecules, the gap in r²SCAN+rVV10 was typically 35 to 45% narrower than by G₀W₀ in our tests."], "values": {"refractive_index_at_long_wavelengths": 1.87, "electronic_permittivity": 3.48, "refractive_index_at_589_nm": 1.93, "refractive_index_at_589_nm_by_polarisation": {"nearly perpendicular to the bc plane": 1.79, "along b": 1.87, "at 5° from c": 2.12}, "birefringence_at_long_wavelengths": 0.297, "birefringence_at_589_nm": 0.332, "abbe_number": 17, "onset_of_direct_absorption_at_1_per_μm_eV": 3.97, "onset_above_band_gap_eV": 0.1, "onset_of_direct_absorption_at_10_per_μm_eV": 4.03, "direct_absorption_at_589_nm_per_μm": 0, "efficiency_of_an_ideal_solar_cell_0.5_μm_thick_by_direct_absorption_percent": 0.0}, "structure": {"cell": {"a": 20.308, "b": 5.214, "c": 14.639, "beta": 130.6}, "sites": [["C", "8f", 0.0792, 0.2349, 0.1405], ["C", "8f", 0.1041, 0.2266, 0.2541], ["C", "8f", 0.1149, 0.0484, 0.1168], ["C", "8f", 0.1623, 0.0429, 0.3404], ["C", "8f", 0.1734, 0.1364, 0.7026], ["C", "8f", 0.1988, 0.1423, 0.8162], ["H", "8f", 0.034, 0.3759, 0.0742], ["H", "8f", 0.0971, 0.0456, 0.0294], ["H", "8f", 0.199, 0.2768, 0.6782], ["H", "8f", 0.2442, 0.2829, 0.8836], ["O", "8f", 0.0125, 0.3039, 0.8459], ["N", "8f", 0.0837, 0.3705, 0.3118], ["N", "8f", 0.1254, 0.2678, 0.4264], ["N", "8f", 0.1719, 0.0807, 0.4419], ["S", "4e", 0, 0.5695, 0.25]], "relaxed_in": "r²SCAN+rVV10", "starting_structure": "a measured one from the Crystallography Open Database"}, "ground_state": {"method": "r²SCAN+rVV10", "program": "dft", "energy_above_hull_meV_per_atom": 352, "magnetic_order": "none"}, "notes_on_the_results": {"notes": ["Every transition is moved up by 0.77 eV, which makes the least direct gap 3.89 eV, as in HSE06. The band gap in HSE06 is 3.87 eV, and without phonons nothing is absorbed between the two.", "The transition across r²SCAN+rVV10's least direct gap, at the zone-boundary point k = (1, 0, 0), is forbidden or nearly so: its Kane energy 2|p|²/m is under 0.01 eV. The first transition at that point whose mean Kane energy is 1 eV or more lies 0.74 eV higher.", "Some polarisation reaches 1 per μm at 3.95 eV, and at 4.11 eV all of them do, a spread of 0.17 eV. The first polarisation lies at 52° from a and the last along b, 90° apart.", "Up to 11 eV, the mean ε₂, smoothed by 0.1 eV, has 6 peaks, of which the lowest in energy and the most prominent are 2.3 at 4.2 eV, 5.8 at 4.7 eV, 2.3 at 5.6 eV and 3.6 at 6.4 eV."]}, "run_times": {"this_property": ["HSE06 single point with band energies (58 atoms, 16 k-points, bands at 3 k-points): 24 s on 16 vCPUs (AMD EPYC).", "r²SCAN+rVV10 single point with independent-particle optics (58 atoms, 36 k-points, 246 bands, k·p interpolation between the k-points): 37 s on 16 vCPUs (AMD EPYC).", "r²SCAN+rVV10 single point with independent-particle optics (58 atoms, 36 k-points, 1 k-point for the optics, 82 empty bands): 16 s on 16 vCPUs (AMD EPYC).", "Together these used 21 vCPU-minutes."]}}